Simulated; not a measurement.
{"formula": "RbTl2CuBr5", "space_group": "I4cm", "property": "Bader charges", "method": {"name": "r²SCAN+U+rVV10 (U = 3 eV on Cu), with Bader's analysis of the density", "program": "our DFT code", "known_error": "In our tests on over 100 crystals, our DFT code's and VASP's mean charges of an element differed by 0.01 e in the median, and by about 0.3 e at most, in perchlorates, where our DFT code's match a calculation with all the electrons."}, "notes": ["Sites are numbered by element in the order of the structure's list, and are given only where an element's atoms differ by 0.05 e or more.", "A Bader charge is not an oxidation state: in a salt it's usually smaller, and in an alloy it also counts how the atoms share the space.", "Our own script averages the atoms' charges, and gives any maximum of the density on a bond between two like atoms of a non-metal or metalloid to those atoms.", "Electrons between the atoms, as in an electride, count as an atom's unless the density has a maximum there.", "The values leave out spin–orbit coupling.", "The remaining notes are on the crystal's structure and ground state.", "r²SCAN+U+rVV10 can choose the wrong magnetic order, or give one to a crystal that really has none.", "With a U, an order of the d orbitals can distort a crystal far more than it really does."], "caution": "The crystal's structure or ground state is in some doubt; see the notes after the results.", "structure": {"cell": {"a": 8.589, "c": 14.901}, "sites": [["Rb", "4a", 0, 0, 0], ["Tl", "8c", 0.1582, 0.6582, 0.2487], ["Cu", "4b", 0.5, 0, 0.4987], ["Br", "4a", 0, 0, 0.2487], ["Br", "8c", 0.1499, 0.6499, 0.8969], ["Br", "8c", 0.153, 0.653, 0.6026]], "relaxed_in": "r²SCAN+U+rVV10 (U = 3 eV on Cu)", "starting_structure": "a calculated one from the Alexandria database"}, "values": {"mean_charges_e": {"Rb": 0.86, "Tl": 0.72, "Cu": 0.69, "Br": -0.6}, "charges_of_unlike_sites_e": {"Br1": -0.66, "Br2": -0.56, "Br3": -0.61}, "mean_basin_volumes_Å3": {"Rb": 28.2, "Tl": 28.2, "Cu": 14.3, "Br": 35.2}}, "ground_state": {"method": "r²SCAN+U+rVV10", "program": "our DFT code", "energy_above_hull_meV_per_atom": 22, "magnetic_order": "antiferromagnetic", "kind_of_order_is_decided_in_this_method": false}, "notes_on_the_results": {"notes": ["The remaining notes are on the crystal's structure and ground state.", "The crystal's structure is within 0.1 Å of space group I4/mcm.", "The crystal's relaxation began in space group I4/mcm with 18 atoms in the primitive cell, and didn't keep that symmetry.", "The magnetic order is undecided, since the lowest states are too close to rank with confidence.", "The ground state's Fermi level lies about 0.2 eV below a gap of about 3.5 eV, with 4 holes between them for every 36 atoms.", "The crystal comes out as a metal with its U, which suits insulators: a U favours moments, and an order of charges or orbitals that would open a gap can be missed.", "Spin–orbit coupling takes the ground state's density of states at the Fermi level from 0.35 to 0.43 per eV per atom."]}, "run_times": {"this_property": ["Our DFT code, r²SCAN+U+rVV10 single point with Bader charges (36 atoms, 108 k-points, spin-polarised): 4.9 min on 16 vCPUs (Intel Xeon)."]}}